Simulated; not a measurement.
{"formula": "SrAg4Sb2", "space_group": "R-3m", "property": "surface energy and work function", "of": {"face": "(1 0 -1 4)", "termination": "Ag, with Ag at 0.59 Å and SrSb2 at 1.48 Å beneath it as cut"}, "method": {"name": "r²SCAN on a slab", "program": "dft", "known_error": "In our r²SCAN tests, work functions were 0.2 eV too low on average and up to 0.7 (37 faces of 16 crystals), and five elements' mean surface energies within 21% of measurement; compounds' are untested."}, "notes": ["The surface stress is rough: in our test on one face of a metal, it went from 0.8 to 1.9 N/m with the mesh and the thickness.", "The cut breaks 12.6 Ag–Sb (2.81 to 3.19 Å), 12.6 Sr–Ag (3.63 to 3.78 Å), 8.4 Ag–Ag (2.93 to 2.99 Å) and 4.2 Sr–Sb (3.39 Å) bonds per nm², for the two new faces together.", "The slab is bare and stoichiometric. A learned potential (PET-OMat) chose its cut and starting positions, from which r²SCAN relaxed it, with its middle held. A reconstruction may have been missed, and no other thickness was tried.", "The values leave out spin–orbit coupling."], "structure": {"cell": {"a": 4.747, "c": 25.348}, "sites": [["Sr", "3a", 0, 0, 0], ["Ag", "6c", 0, 0, 0.1431], ["Ag", "6c", 0, 0, 0.4359], ["Sb", "6c", 0, 0, 0.2548]], "relaxed_in": "r²SCAN", "starting_structure": "a measured one from the Crystallography Open Database", "slab": {"atoms": 28, "thickness_A": 13.8, "surface_cell": {"a": 4.75, "b": 10.07, "gamma": 90.0}}}, "values": {"surface_energy_J_per_m2": 0.56, "work_function_eV": 3.82, "tensile_surface_stress_averaged_over_directions_N_per_m": 0.5, "outer_atoms_move_out_from_slab_middle_A": {"Ag": -0.46}}, "ground_state": {"method": "r²SCAN", "program": "dft", "energy_above_hull_meV_per_atom": 14, "magnetic_order": "none"}, "run_times": {"this_property": ["The learned potential PET-OMat, first guess at the structure, which DFT may not use (7 atoms): 10 s on 4 vCPUs (AMD EPYC).", "The learned potential PET-OMat, screening and relaxations of candidate slabs, 3 runs (at most 112 atoms): from 30 s (1 face) to 5.6 min (14 faces) on 16 vCPUs, summing to 7.7 min.", "r²SCAN relaxation in a fixed cell, 4 runs (cell with vacuum): from 13 s (14 atoms, 64 k-points, 4 steps) to 1.7 min (28 atoms, 40 k-points, 6 steps) on 16 vCPUs (AMD EPYC), summing to 4.2 min.", "r²SCAN single point, 4 runs: from 62 s (14 atoms, 672 k-points) to 76 s (28 atoms, 84 k-points, cell with vacuum) on 16 vCPUs (AMD EPYC), summing to 4.6 min.", "r²SCAN single point, 4 runs: from 37 s (14 atoms, 144 k-points, cell with vacuum) to 2.0 min (7 atoms, 1,344 k-points) on 4 vCPUs (AMD EPYC), summing to 5.2 min.", "Together these used 4.8 vCPU-hours.", "These runs were for 4 cuts of its faces together."]}}